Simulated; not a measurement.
{"formula": "ErNiAl2", "space_group": "Cmcm", "property": "optical response and colour of a metal", "method": {"name": "r²SCAN", "program": "our DFT code", "known_error": "In our tests on 21 metals, its reflectance near 633 nm missed the measured one by 4 percentage points in the median, but by 19 to 28 in copper, TiN and AuAl₂, and in an earlier test by 38 in VN."}, "notes": ["The spectrum is that of independent particles, without local fields or spin–orbit coupling. The free electrons' damping isn't calculated, but taken as 0.1 eV. The transitions between bands are smeared by 0.1 eV, and their lifetimes, which would smooth peaks and dips, are left out.", "A reflectance is a flat surface's at normal incidence, and the colour is that of its mirror reflection in daylight. They and ε are means over polarisations. The film is free-standing and has that mean ε, and the sunlight is AM1.5G. The sphere is far smaller than the wavelength, and a value for a range is a mean over photon energy.", "The 4f electrons of Er are held in the core, so every transition from or to them is missing.", "The lowest plasmon is taken as the first energy at which ε₁ rises through zero with an ε₂ under 2, or under 5 if that zero is sharp. The strongest peak of energy loss can lie far higher. Over 8 eV ε₁ often grazes zero, so the plasmon can be many eV wide, and another zero could have counted. Its energy hasn't been tested against measurement.", "The remaining notes are on the crystal's structure and ground state.", "Er is calculated as trivalent, with its 4f electrons held in the core, so their moment and levels are left out. Its PAW file is pslibrary's, regenerated with an added f projector that was set by agreement with VASP."], "structure": {"cell": {"a": 4.02, "b": 10.051, "c": 6.816}, "sites": [["Er", "4c", 0, 0.0613, 0.25], ["Ni", "4c", 0, 0.7848, 0.25], ["Al", "8f", 0, 0.3428, 0.0546]], "relaxed_in": "r²SCAN", "starting_structure": "a calculated one from the Materials Project"}, "values": {"unscreened_plasma_energy_of_free_electrons_eV": 4.02, "least_unscreened_plasma_energy_over_polarisations_eV": 3.17, "polarisation_of_plasmon_and_onset": "along a", "lowest_plasmon_eV": 15.24, "interband_onset_eV": null, "reflectance_percent": {"450 nm": 53, "550 nm": 53, "633 nm": 56, "650 nm": 57}, "permittivity_at_633_nm": {"ε1": -1.9, "ε2": 20}, "interband_ε2": {"0.5 eV": 38, "0.75 eV": 26, "1 eV": 18, "1.25 eV": 27, "1.5 eV": 32, "2 eV": 19, "3 eV": 11, "5 eV": 9.2}, "plasmonic_quality_−ε1/ε2_at_633_nm": 0.1, "colour_CIELAB": {"L*": 78, "a*": 1, "b*": 1, "C*": 1}, "sunlight_absorbed_by_an_opaque_piece_percent": 43, "daylight_through_a_10_nm_film_percent": 24, "width_of_hyperbolic_range_eV": 0.0, "absorption_of_a_small_sphere_in_water_um2_per_um3": {"400 to 700 nm": 17, "700 to 1350 nm": 4.7}, "mean_interband_ε2_from_800_to_2500_nm": 27}, "ground_state": {"method": "r²SCAN", "program": "our DFT code", "energy_above_hull_meV_per_atom": 0, "magnetic_order_without_4f_moments": "none"}, "notes_on_the_results": {"notes": ["The free electrons' plasma energy is 4.02 eV (4.9 along a, 3.8 along b and 3.2 along c). The plasmon is given for light polarised along a, where the crystal conducts best. That polarisation's ε₁ first rises through zero at 1.11 eV, but with an ε₂ of 17 that is too damped to count as a plasmon. The lowest zero that is sharp, or has little loss, is the plasmon at 15.24 eV.", "Up to 8 eV, the mean ε₂ of the transitions between bands has a local peak of 36 at 1.4 eV. For light polarised along a, the ε₂ of the transitions between bands is already over 1 at 0.3 eV, the lowest energy that is looked at, so no onset is given. A clear window, in which it stays under 1 just above the plasmon, is looked for only where the plasmon lies under 5 eV.", "At 633 nm, by axis, ε is −6.6 + 18i along a, −0.60 + 24i along b and 1.4 + 19i along c. Depending on the polarisation, it reflects 60% along a, 57% along b and 52% along c, a contrast of 8 points.", "Between 0.5 and 5 eV, a small sphere of it in water absorbs with its most prominent peak at 3.08 eV, where its cross-section for each volume is 32 μm² per μm³ and ε is −1.5 + 7.2i for the polarisation that absorbs most. By 5 eV that cross-section has risen further, to 57. The sphere's plasmon needs ε₁ near −3.5 and a small ε₂.", "From 3.04 eV to 4.48 eV, ε₁ is negative for one polarisation and positive for another, and that is the widest of several such stretches. But to count as hyperbolic it has to be larger in size than ε₂ in both, and no such range is 0.05 eV wide. Within that stretch it comes nearest at 3.40 eV, where ε is 3.2 + 11i along a, 2.7 + 9.2i along b and −4.2 + 14i along c."]}, "run_times": {"this_property": ["Our DFT code, r²SCAN single point with independent-particle optics (8 atoms, 540 k-points, 62 empty bands): 27 min on 4 vCPUs (AMD EPYC)."]}}